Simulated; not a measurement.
{"formula": "MnMoS4", "space_group": "P-6m2", "property": "relaxed structure and formation energy", "method": {"name": "r²SCAN+rVV10", "program": "dft", "known_error": "On layered crystals in our tests, it missed measured formation enthalpies by 0.08 eV per atom and volumes by 1.9% on average. Its competing phases and elements may have used one too. Put on one zero, their energies agreed within 0.13 meV per atom in nine of ten, but about one magnetic run in fifty ended in another state."}, "notes": ["A learned potential took the relaxation's first steps, and DFT finished it. No distortion of lower symmetry was looked for, except any that an order of spins or orbitals brings, so the crystal may be unstable against one.", "The hull is built from a list of measured and predicted phases of these elements, in the same method. Most of those were relaxed by a learned potential and then loosely by DFT, which in a few left the potential's cell as it was.", "In our tests the cohesive energies of 22 transition metals missed by 0.4 eV per atom on average, and a compound carries its elements' errors in proportion.", "A label such as S1 counts that element's sites, in the structure's order.", "Through its 6 S, Mn shares edges with 6 Mn. Through its 6 S, Mo shares edges with 6 Mo.", "The formation energy is relative to antiferromagnetic δ-Mn (lower in r²SCAN+rVV10 than its usual form), bcc Mo and orthorhombic S₈.", "Our list of phases has no other structure of this formula, so none was compared.", "Its gap is called direct or indirect in the zone of the magnetic cell, which is 4 times as large as the crystal's primitive cell and folds its bands.", "Without a U, the gap in r²SCAN+rVV10 of a compound with moments on an open d shell can be several times too narrow.", "r²SCAN+rVV10 can choose the wrong magnetic order, or give one to a crystal that really has none."], "caution": "Some of these results are doubtful; see the notes after them.", "structure": {"cell": {"a": 3.198, "c": 12.05}, "sites": [["Mn", "1a", 0, 0, 0], ["Mo", "1d", "1/3", "2/3", 0.5], ["S", "2h", "1/3", "2/3", 0.1168], ["S", "2i", "2/3", "1/3", 0.3716]], "relaxed_in": "r²SCAN+rVV10", "before_relaxation": {"source": "a calculated one from the Open Quantum Materials Database", "space_group": "Amm2", "cell": {"a": 13.462, "b": 3.142, "c": 5.44}, "sites": [["Mn", "2a", 0, 0, 0], ["Mo", "2b", 0.5, 0, 0.4997], ["S", "4c", 0.1034, 0, 0.3334], ["S", "4c", 0.3829, 0, 0.8331]]}}, "values": {"formation_energy_eV_per_atom": -0.81, "energy_above_hull_meV_per_atom": 85, "cohesive_energy_eV_per_atom": 4.44, "band_gap_eV": 0.57, "gap_is_direct": false, "least_direct_gap_eV": 0.84, "density_g_per_cm3": 4.34, "volume_Å3_per_atom": 17.78, "magnetic_order": "antiferromagnetic", "kind_of_order_is_decided_in_this_method": true, "net_moment_μB_per_formula_unit": 0.0, "dimensions_of_bonding": 2, "is_polar": false, "nearest_neighbours_Å": {"Mn–S": 2.32, "Mo–S": 2.41}, "neighbours": {"Mn": "6 S at 2.32 Å [MnS₆ trigonal prism]", "Mo": "6 S at 2.41 Å and 6 Mo at 3.20 Å [MoS₆ trigonal prism]", "S1": "3 Mn at 2.32 Å", "S2": "3 Mo at 2.41 Å"}, "shortest_distances_of_other_pairs_Å": {"Mn–Mn": 3.2}, "lowest_mixture_of_other_formulas": [{"formula": "MnS2", "space_group": "P-3m1", "share_of_atoms": 0.5, "formation_energy_eV_per_atom": -0.8, "structure_is_by_analogy": true}, {"formula": "MoS2", "space_group": "P6_3/mmc", "share_of_atoms": 0.5, "formation_energy_eV_per_atom": -0.991, "structure_is_from": "the Materials Project"}], "energy_above_that_mixture_meV_per_atom": 85}, "notes_on_the_results": {"notes": ["The crystal's relaxation moved far from the starting structure.", "The crystal's relaxation began in space group Amm2 with 6 atoms in the primitive cell, and ended within 0.03 Å of the higher symmetry of space group P-6m2.", "The strongest bonds, judged by their lengths, form layers, and the shortest contact between those is S–S at 3.58 Å.", "A non-collinear magnetic order, of which none was calculated, is likely to be lower.", "In its magnetic order, a distortion strains the crystal by up to 0.3% and shifts atoms by up to 0.04 Å, which is averaged out in the structure that is given."]}, "run_times": {"relaxation_and_ground_state": ["The learned potential PET-OMat, first guess at the structure, which DFT may not use (6 atoms): 13 s on 4 vCPUs (AMD EPYC).", "r²SCAN+rVV10 single point, 5 runs (6 atoms, spin-polarised): from 14 s (96 k-points) to 23 s (400 k-points, light settings) on 4 vCPUs, summing to 96 s.", "r²SCAN+rVV10 single point, 15 runs (spin-polarised, light settings): from 10 s (12 atoms, 200 k-points) to 45 s (24 atoms, 144 k-points) on 16 vCPUs (AMD EPYC), summing to 5.7 min.", "r²SCAN+rVV10 relaxation, 15 runs (spin-polarised): from 11 s (6 atoms, 432 k-points, 2 steps) to 73 s (24 atoms, 144 k-points, 2 steps) on 16 vCPUs, summing to 8.8 min.", "r²SCAN+rVV10 single point with band energies, 2 runs (24 atoms, 144 k-points, spin-polarised): 84 s (bands at 46 k-points) and 2.4 min (bands at 121 k-points) on 16 vCPUs (AMD EPYC).", "Together these used 5.0 vCPU-hours."]}}